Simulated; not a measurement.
{"formula": "CaCuAs", "space_group": "P6_3/mmc", "property": "point defect", "of": {"defect": "Cu on Ca's site"}, "method": {"name": "DD-RSH-CAM supercell at one k-point, with the atoms held where r²SCAN left them after a search in PBEsol, and corrected for its size", "program": "VASP 6.6.1, with our DFT code for the band gap and the permittivities, and pydefect 0.10.1 for the correction"}, "notes": ["Charges from +1 to −3 were calculated, in a supercell of 48 atoms whose images lie 10.7 Å apart. There, at one mean-value k-point, away from Γ, VASP relaxed 17 defect structures with PBEsol, and then, with r²SCAN, the best at each charge that the defect held. A relaxation stops, often at its first step in the second functional, once it is predicted to gain under 4 meV more in the first or 8 meV in the second, and that gain is counted. One that runs out of steps may have up to 50 meV left. The size correction (after Kumagai and Oba) uses a static permittivity of 20 to 22 by axis.", "VASP then ran DD-RSH-CAM on two of the defect's structures and on the perfect cell, with the atoms held. Those are the states that were stable in r²SCAN or might become so, with any other spin that lay lowest in PBEsol but that neither of the two could hold, and the hybrid hasn't tested any other charge. The valence-band top is the perfect cell's highest level, moved by r²SCAN's step from its k-point to the true top, and the gap of 0.6 eV is DD-RSH-CAM's by our DFT code. DD-RSH-CAM's share of exact exchange falls from 100% at short range to 8% at long range, which is the inverse of the crystal's electronic permittivity, and is half way between at 0.4 Å. In our tests DD-RSH-CAM gives Cu₂O its measured gap, but makes those of CuCl, CuBr and CuI 0.5 to 0.8 eV too wide.", "Where Cu has a partly filled d or f shell, its levels are less sure, since its structures and spins come from semilocal functionals, and a hybrid too can misplace such a shell.", "A shallow level's depth isn't the hybrid's own, since the model takes its mass and permittivity from the study in r²SCAN."], "caution": "Some of these results are doubtful; see the notes after them.", "values": {"host_band_gap_eV": 0.62, "stable_charges": [0, -1], "transition_levels": [{"charges": "0/-1", "above_valence_band_eV": 0.0, "below_conduction_band_eV": 0.62, "kind": "shallow acceptor"}]}, "structure": {"cell": {"a": 4.158, "c": 7.945}, "sites": [["Ca", "2a", 0, 0, 0], ["Cu", "2c", "1/3", "2/3", 0.25], ["As", "2d", "1/3", "2/3", 0.75]], "relaxed_in": "r²SCAN", "starting_structure": "a calculated one from the Materials Project"}, "ground_state": {"method": "r²SCAN", "program": "our DFT code", "energy_above_hull_meV_per_atom": 0, "magnetic_order": "none"}, "notes_on_the_results": {"notes": ["As the Fermi level rises through the gap, the defect's charge goes from 0 to −1. (0/−1) is shallow: no deeper state of its hole was found, and a hydrogen-like model with a calculated band mass of 0.2 free-electron masses binds it by under 0.01 eV. No positive state was found to be stable in the gap.", "Counting from the valence-band top, the study from r²SCAN's energies, in HSE06's gap of 0.5 eV, has (0/−1) shallow, under 0.01 eV from the valence-band top by a hydrogen-like model.", "At a charge of −1, it has 2 As at 2.45 Å, 4 Cu at 2.49 to 3.31 Å and 5 Ca at 3.00 to 4.13 Å, where Ca had 6 Cu at 3.12 Å, 6 As at 3.12 Å and 8 Ca at 3.97 to 4.16 Å (of which 3 Ca are now 4.84 to 5.33 Å away, 2 Cu are now 3.98 Å away and 4 As are now 3.36 to 4.09 Å away), and lies 1.2 Å off the site.", "In DD-RSH-CAM some of the charge is in a band at a charge of 0, so that state is left out.", "These further numbers aren't settled. A state at a charge of 0 isn't counted, since some of the charge is in a band. If it is counted, then by DD-RSH-CAM's own states, at 0 and −1, (0/−1) lies 0.29 eV inside the valence band. The energy of so spread a hole depends on the cell. At its one k-point, the perfect crystal's highest filled level lies 0.62 eV below the valence-band top, and the hole gains up to 0.15 eV by exchange with itself.", "With so narrow a gap in r²SCAN the bands are far from parabolic, so the band mass is rough, and so is a shallow level's depth. Only the nearest neighbours are listed, so longer bonds may be left out.", "The remaining notes are on the crystal's structure and ground state.", "In r²SCAN, a gap as narrow as this crystal's is often half the real one, or less."], "on_the_method": {"known_error": "This sort of defect wasn't checked systematically, but donors' levels deeper than 0.1 eV were 0.4 eV from measured ones on average, and anion vacancies' 0.2 eV."}}, "run_times": {"this_property": ["Our DFT code, r²SCAN DFPT permittivity and Born charges with their ground state (6 atoms, 256 k-points, further k-points of its own for the field's response): 1.9 min on 4 vCPUs (AMD EPYC).", "Our DFT code, RPA@r²SCAN dielectric matrix at one q-point with its ground state (6 atoms, 4 k-points, 1,068 empty bands, 150 eV screening cutoff): 7 s on 16 vCPUs (AMD EPYC).", "Our DFT code, DD-RSH-CAM single point (6 atoms, 196 k-points): 31 s on 16 vCPUs (AMD EPYC).", "Our DFT code, DD-RSH-CAM's screened stand-in single point with band energies, 2 runs (6 atoms, 196 k-points): 42 s (bands at 2 k-points) and 42 s (bands at 1 k-point) on 16 vCPUs (AMD EPYC).", "Our DFT code, r²SCAN single point (6 atoms, 108 k-points): 4 s on 4 vCPUs (AMD EPYC).", "Our DFT code, HSE06 single point with band energies (6 atoms, 196 k-points, bands at 2 k-points): 40 s on 16 vCPUs (AMD EPYC).", "Our DFT code, r²SCAN single point with band energies (6 atoms, 196 k-points, bands at 4 k-points): 6 s on 4 vCPUs (AMD EPYC).", "Our DFT code, r²SCAN DFPT Γ-point phonons, permittivity and Born charges with their ground state (6 atoms, 256 k-points, further k-points of its own for the field's response): 41 s on 16 vCPUs (AMD EPYC).", "pydefect, finite-size charge corrections, 16 runs: 2 to 3 s each on 4 vCPUs, summing to 44 s.", "Its runs, timed or not, include those on the perfect crystal, and the semilocal search for the defect's structures."]}}